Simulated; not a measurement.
{"material": "amorphous Al₇₇Hf₂₃ oxynitride with 6% N", "family": "amorphous high-κ oxides", "design": {"base": "Al", "second": "Hf", "second_percent": 23, "third": null, "third_percent": 0, "fourth": null, "fourth_percent": 0, "nitrogen": 6}, "nominal_atomic_percent": {"Al": 29.98, "Hf": 8.96, "N": 3.66, "O": 57.4}, "method": "One cell of this glass, which learned potentials quenched from the melt and DFT then relaxed. One cell's values scatter about the glass's. Springs kept the hot anions from pairing. So fast a quench leaves more disorder than a real glass has, and the composition may really crystallise or unmix. VASP then calculated the cells in r²SCAN+rVV10 at one k-point, without spin. A cell counts as relaxed if no force is over 0.15 eV/Å. A learned potential proposes how the ions follow a strain or a field, and directions in which it slides are pinned. That can leave one cell's modulus a fifth too high. The moduli are Voigt's averages, an upper bound. Neighbours are counted within 1.32 times the cation's usual distance to its three nearest anions, and their means are over the cations. The mean bond length averages each kind of bond's median. The formation energy is from the elements' crystals and molecules, whose runs had their own cutoff and k-meshes, with no correction. The electrons' responses are plain r²SCAN's. The spectrum is of independent electrons on a finer mesh, with the empty bands raised by HSE06's shift. Tauc's line is fitted where α is 30,000 to 200,000 per cm, and no gap is given where it ends well below the cells' lowest transitions. The index is at 633 nm, from ε∞ in a finite field, with that spectrum's dispersion.", "check_against_measurements": {"summary": "Against measurements on dense films and bulk glasses of oxides and oxynitrides, this method's mean error, and its root-mean-square error in a change, were: density 1% low and 5% (45 cases); Young's modulus 18% low and 21% (29 cases); index 1% high and 3% (34 cases); dielectric constant κ 3% low and 37% (76 cases); Tauc gap 13% low and 23% (31 cases, and 1 with no value). Over amorphous materials of all sorts, they were 1% high and 2% for 50 bond lengths, and 1% high and 13% for 53 coordination numbers. No formation energy or thermal conductivity was compared.", "properties": {"density": {"bar": "met", "least_change_taken_as_resolved": "12%"}, "Young's modulus": {"bar": "missed, with an error in a change of 21% (23% among films), against a bar of 11% and 64% for predicting no change", "least_change_taken_as_resolved": "26%"}, "refractive index": {"bar": "missed, with an error in a change of 4.1% among films, against a bar of 3.5% and 19% for predicting no change", "least_change_taken_as_resolved": "7%"}, "dielectric constant κ": {"bar": "missed, with an error in a change of 37% (45% among films), against a bar of 15% and 90% for predicting no change", "least_change_taken_as_resolved": "57%"}, "Tauc gap": {"bar": "missed, with an error in a change of 23%, against a bar of 9% and 39% for predicting no change", "least_change_taken_as_resolved": "26%"}, "mean bond length": {"bar": "missed, with an error in a change of 2.7% among films, against a bar of 2% and 22% for predicting no change", "least_change_taken_as_resolved": "4%"}, "mean coordination number": {"bar": "missed, with an error in a change of 13% (15% among films), against a bar of 10% and 69% for predicting no change", "least_change_taken_as_resolved": "17%"}}}, "atoms_in_the_cell": {"Al": 30, "Hf": 9, "N": 4, "O": 57}, "density_g_per_cm3": 5.199, "youngs_modulus_gpa": 180.833, "mean_coordination": 5.103, "mean_bond_length_angstrom": 1.916, "formation_energy_ev_per_atom": -3.228, "static_dielectric_constant": 11.859, "refractive_index": 1.847, "tauc_gap_ev": 4.885, "bulk_modulus_gpa": 151.315, "shear_modulus_gpa": 69.507, "electronic_dielectric_constant": 3.337, "hse06_gap_between_levels_at_gamma_ev": 5.088, "failures": [], "structure_from_the_learned_potential": {"cubic_cell_side_angstrom": 10.277, "positions_angstrom": {"Al": [[3.73, 8.799, 10.004], [7.393, 4.633, 0.255], [0.319, 5.939, 5.838], [6.421, 0.433, 4.068], [0.728, 8.696, 6.766], [4.194, 7.331, 7.228], [1.344, 3.827, 4.716], [4.296, 4.852, 0.699], [1.843, 7.038, 8.565], [3.635, 2.966, 2.864], [8.991, 5.213, 3.051], [6.143, 5.21, 3.251], [4.733, 1.936, 6.563], [1.041, 8.438, 3.773], [6.285, 7.082, 9.226], [8.628, 0.345, 1.922], [6.087, 8.345, 1.964], [2.496, 0.164, 7.837], [6.177, 2.231, 1.588], [8.675, 7.863, 1.142], [9.358, 6.176, 8.643], [0.295, 1.739, 8.703], [2.435, 0.819, 5.072], [8.818, 3.523, 7.386], [8.375, 8.439, 3.91], [0.913, 9.477, 0.188], [0.386, 2.757, 1.706], [7.217, 2.951, 4.987], [4.949, 7.844, 4.62], [3.621, 5.063, 5.452]], "Hf": [[7.069, 1.236, 9.167], [1.116, 6.064, 1.057], [3.609, 0.009, 2.52], [7.097, 5.776, 6.189], [2.86, 1.883, 0.084], [9.737, 0.749, 5.252], [7.532, 8.88, 6.85], [2.114, 4.107, 8.031], [5.325, 4.031, 8.447]], "N": [[3.698, 3.717, 9.654], [1.793, 4.876, 6.166], [7.39, 9.428, 2.691], [4.461, 1.618, 1.506]], "O": [[0.25, 3.274, 7.758], [5.622, 5.913, 7.586], [8.777, 2.446, 5.687], [1.125, 7.55, 2.321], [6.501, 3.13, 10.248], [0.024, 4.991, 4.289], [0.27, 7.257, 7.746], [6.858, 2.07, 3.252], [5.98, 1.715, 5.407], [9.597, 6.856, 0.064], [8.736, 1.841, 8.379], [1.219, 0.117, 6.249], [9.857, 9.474, 3.86], [10.187, 4.508, 1.798], [4.072, 3.642, 6.78], [2.502, 8.525, 7.495], [0.732, 7.6, 5.298], [6.89, 9.726, 8.486], [6.987, 7.721, 0.526], [2.011, 8.039, 10.063], [5.523, 1.991, 8.137], [7.509, 4.953, 1.943], [2.981, 4.152, 4.036], [3.68, 6.909, 5.442], [5.424, 5.121, 4.942], [1.068, 5.461, 9.269], [7.692, 10.1, 5.153], [7.388, 1.049, 0.845], [9.149, 5.329, 6.796], [2.153, 2.873, 1.89], [8.808, 7.052, 2.777], [8.415, 4.684, 9.13], [5.652, 8.124, 6.244], [5.814, 5.511, 10.093], [9.407, 9.53, 6.753], [5.044, 9.49, 3.89], [2.068, 0.073, 1.211], [2.303, 9.632, 3.99], [2.184, 1.966, 8.305], [9.619, 1.648, 2.576], [3.536, 0.119, 9.323], [3.037, 5.856, 1.196], [0.642, 2.198, 0.073], [9.554, 9.434, 0.9], [5.024, 4.124, 2.231], [0.797, 10.231, 8.849], [7.653, 4.646, 4.302], [7.054, 3.807, 6.85], [3.613, 1.555, 3.951], [7.978, 7.408, 5.304], [4.781, 7.938, 8.907], [5.728, 7.014, 3.169], [7.747, 7.145, 8.104], [3.181, 6.056, 8.039], [3.581, 0.667, 6.457], [4.519, 8.846, 1.304], [1.104, 2.072, 4.787]]}}, "structure_relaxed_by_dft": {"cubic_cell_side_angstrom": 10.262, "positions_angstrom": {"Al": [[3.718, 8.771, 9.998], [7.391, 4.626, 0.248], [0.316, 5.932, 5.825], [6.417, 0.44, 4.062], [0.726, 8.685, 6.761], [4.201, 7.303, 7.221], [1.34, 3.826, 4.694], [4.295, 4.859, 0.696], [1.842, 7.022, 8.544], [3.628, 2.954, 2.848], [8.977, 5.218, 3.041], [6.132, 5.195, 3.243], [4.724, 1.937, 6.549], [1.039, 8.429, 3.77], [6.285, 7.088, 9.219], [8.611, 0.347, 1.918], [6.08, 8.333, 1.976], [2.496, 0.158, 7.827], [6.16, 2.245, 1.587], [8.67, 7.847, 1.136], [9.343, 6.164, 8.623], [0.286, 1.727, 8.682], [2.437, 0.815, 5.068], [8.799, 3.509, 7.372], [8.366, 8.437, 3.912], [0.906, 9.455, 0.193], [0.377, 2.755, 1.697], [7.194, 2.961, 4.974], [4.936, 7.836, 4.616], [3.612, 5.046, 5.436]], "Hf": [[7.042, 1.231, 9.161], [1.123, 6.059, 1.046], [3.601, 10.261, 2.517], [7.091, 5.774, 6.171], [2.847, 1.876, 0.078], [9.724, 0.755, 5.254], [7.524, 8.88, 6.85], [2.108, 4.097, 8.008], [5.314, 4.033, 8.433]], "N": [[3.687, 3.714, 9.647], [1.792, 4.869, 6.144], [7.373, 9.432, 2.699], [4.444, 1.618, 1.506]], "O": [[0.248, 3.256, 7.731], [5.613, 5.912, 7.566], [8.759, 2.457, 5.675], [1.119, 7.542, 2.317], [6.486, 3.131, 10.225], [0.018, 4.989, 4.276], [0.27, 7.24, 7.732], [6.844, 2.087, 3.247], [5.973, 1.712, 5.4], [9.588, 6.846, 0.056], [8.712, 1.826, 8.365], [1.219, 0.123, 6.25], [9.849, 9.467, 3.867], [10.171, 4.51, 1.784], [4.06, 3.635, 6.766], [2.498, 8.506, 7.485], [0.732, 7.592, 5.291], [6.872, 9.698, 8.497], [6.982, 7.717, 0.534], [2.0, 8.018, 10.047], [5.51, 1.99, 8.124], [7.502, 4.939, 1.937], [2.975, 4.143, 4.014], [3.687, 6.886, 5.438], [5.417, 5.073, 4.93], [1.06, 5.446, 9.249], [7.685, 10.097, 5.158], [7.376, 1.058, 0.848], [9.135, 5.319, 6.782], [2.139, 2.866, 1.881], [8.788, 7.052, 2.771], [8.411, 4.668, 9.11], [5.653, 8.114, 6.236], [5.813, 5.511, 10.073], [9.398, 9.519, 6.757], [5.042, 9.474, 3.884], [2.06, 0.061, 1.216], [2.31, 9.61, 3.997], [2.182, 1.955, 8.293], [9.598, 1.647, 2.573], [3.529, 0.104, 9.317], [3.049, 5.88, 1.191], [0.631, 2.195, 0.065], [9.536, 9.418, 0.902], [5.02, 4.116, 2.217], [0.8, 10.208, 8.838], [7.65, 4.658, 4.3], [7.037, 3.806, 6.846], [3.606, 1.553, 3.947], [7.995, 7.407, 5.309], [4.769, 7.917, 8.899], [5.732, 6.999, 3.177], [7.74, 7.133, 8.093], [3.177, 6.034, 8.024], [3.58, 0.66, 6.451], [4.512, 8.82, 1.31], [1.105, 2.067, 4.78]]}}, "run_times": ["melt and quench on the learned potential PET-MAD-S 1.6 (with VASP's single points, to correct its pressure), 6 runs (98 to 103 atoms): 5,927 to 10,222 s each on 4 vCPUs (AMD EPYC).", "r²SCAN+rVV10 relaxation in VASP, 6 runs (98 to 103 atoms): 323 to 523 s each on 16 vCPUs (AMD EPYC).", "r²SCAN response to a field in VASP, 4 runs (98 to 100 atoms): 519 to 1,683 s each on 16 vCPUs (AMD EPYC, Intel Xeon).", "r²SCAN+rVV10 force constants in VASP, 4 runs (98 to 100 atoms): 387 to 719 s each on 16 vCPUs (AMD EPYC, Intel Xeon).", "r²SCAN+rVV10 elastic constants in VASP, 6 runs (98 to 103 atoms): 534 to 1,084 s each on 16 vCPUs (AMD EPYC, Intel Xeon).", "HSE06 levels in VASP, 4 runs (98 to 100 atoms): 156 to 223 s each on 16 vCPUs (AMD EPYC).", "r²SCAN optical spectrum in VASP, 4 runs (98 to 100 atoms): 410 to 564 s each on 16 vCPUs (AMD EPYC)."]}